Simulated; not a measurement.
{"formula": "Li6OsN4", "space_group": "P4_2/nmc", "property": "magnetic ground state among collinear orders", "method": {"name": "r²SCAN", "program": "dft", "known_error": "On insulators without a U in our tests, it told rightly whether a magnet has a net moment or is an antiferromagnet in 124 of 135, missed measured ordered moments by 0.4 μB on average, and gave an order to 9 of 22 that really have none. Its competing phases and elements may have used any of our builds. Put on one zero, their energies agreed within 0.13 meV per atom in nine of ten, but about one magnetic run in fifty ended in another state."}, "notes": ["The moments are spins alone, and a site's is that within a sphere whose radius is about 0.4 of its atom's shortest bond.", "The values with spin–orbit coupling rest on a further run, with no atom moved and the spins started along c. All the others leave it out.", "With spin–orbit coupling a gap in r²SCAN is usually too narrow, so it needn't be nearer the real one than the gap without.", "The magnetic orders were compared without spin–orbit coupling, which is strong on Os, and can change which is lowest."], "caution": "Some of these results are doubtful; see the notes after them.", "structure": {"origin_choice": 2, "cell": {"a": 6.647, "c": 4.854}, "sites": [["Li", "4d", 0.25, 0.25, 0.155], ["Li", "8f", 0.5358, 0.4642, 0.25], ["Os", "2a", 0.75, 0.25, 0.75], ["N", "8g", 0.25, -0.0038, 0.4414]], "relaxed_in": "r²SCAN", "starting_structure": "a calculated one from the Materials Project"}, "values": {"magnetic_order": "antiferromagnetic", "kind_of_order_is_decided_in_this_method": true, "net_moment_μB_per_formula_unit": 0.0, "site_moments_μB": {"Os": [0.63, -0.63], "N": [0.14, -0.14]}, "with_spin_orbit": {"sizes_of_spin_moments_μB": {"Os": 0.61}}, "without_it_on_the_same_k_points": {"sizes_of_spin_moments_μB": {"Os": 0.63}}, "list_of_orders": [{"order": "the ground state's order (spins opposed in all of the Os–Os pairs at 4.85 Å, half at 5.29 Å and all at 6.65 Å)", "energy_meV_per_magnetic_atom": -13.1}, {"order": "spins opposed in none of the Os–Os pairs at 4.85 Å, half at 5.29 Å and all at 6.65 Å", "energy_meV_per_magnetic_atom": -10.5}, {"order": "spins opposed in none of the Os–Os pairs at 4.85 Å, all at 5.29 Å and none at 6.65 Å", "energy_meV_per_magnetic_atom": -9.9}, {"order": "spins opposed in all of the Os–Os pairs at 4.85 Å, half at 5.29 Å and half at 6.65 Å", "energy_meV_per_magnetic_atom": -8.2}, {"order": "parallel spins", "energy_meV_per_magnetic_atom": 0}]}, "ground_state": {"method": "r²SCAN", "program": "dft", "energy_above_hull_meV_per_atom": 0}, "notes_on_the_results": {"notes": ["By their coarse meshes of k-points, the list's energies can be several meV off.", "Spins are opposed in all of the Os–Os pairs at 4.85 Å and in half at 5.29 Å. The spins form (111) layers 1.7 Å apart, two up and two down.", "This is the lowest state found from eight collinear starts. The list's distances and energies, per Os, are from rougher runs with fewer k-points, on the structure relaxed from parallel spins. With the full k-points, and relaxed only where that promised a gain, this state lies 13.1 meV per Os below parallel spins. Relaxing this order promised next to no gain, so its structure is the one to which the parallel start relaxed. The list leaves out further states, from −5.8 up. In the list, the states at −8.2 and 0 are metals.", "Without a U, the gap in r²SCAN of a compound with moments on an open d shell can be several times too narrow."]}}